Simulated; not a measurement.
{"formula": "BeTe", "space_group": "P4_2/mnm", "property": "relaxed structure and formation energy", "method": {"name": "r²SCAN", "program": "our DFT code", "known_error": "On compounds other than oxides and halides in our tests, it missed measured formation enthalpies by 0.06 eV per atom and volumes by 1.6% on average. Its competing phases and elements may have used one too. Put on one zero, their energies agreed within 0.13 meV per atom in nine of ten, but about one magnetic run in fifty ended in another state."}, "notes": ["A learned potential took the relaxation's first steps, and DFT finished it. No distortion of lower symmetry was looked for, except any that an order of spins or orbitals brings, so the crystal may be unstable against one.", "The values with spin–orbit coupling rest on a further run, with no atom moved. All the others leave it out. In our tests on six compounds, our DFT code and VASP differed by 0.01 eV per atom on average in the coupling's effect on the formation energy.", "The hull is built from a list of measured and predicted phases of these elements, in the same method. Most of those were relaxed by a learned potential and then loosely by DFT, which in a few left the potential's cell as it was.", "The formation energy is relative to hcp Be and trigonal Te.", "The list of phases keeps few compounds that are far from stable, so others may well be bound, and the lowest mixture would then be lower.", "The gap in r²SCAN is typically 20 to 30% too narrow, by our tests.", "With spin–orbit coupling a gap in r²SCAN is usually too narrow, so it needn't be nearer the real one than the gap without."], "values": {"formation_energy_eV_per_atom": -0.395, "energy_above_hull_meV_per_atom": 70, "cohesive_energy_eV_per_atom": 3.43, "band_gap_eV": 2.31, "gap_is_direct": false, "least_direct_gap_eV": 2.59, "density_g_per_cm3": 4.77, "volume_Å3_per_atom": 23.76, "magnetic_order": "none", "formation_energy_with_spin_orbit_eV_per_atom": -0.384, "band_gap_with_spin_orbit_eV": 2.03, "least_direct_gap_with_spin_orbit_eV": 2.3, "dimensions_of_bonding": 3, "is_polar": false, "nearest_neighbours_Å": {"Be–Te": 2.43}, "neighbours": {"Be": "4 Te (2 at 2.43 and 2 at 2.48 Å) [BeTe₄ tetrahedron, angles 97 to 112°]", "Te": "4 Be (2 at 2.43 and 2 at 2.48 Å)"}, "shortest_distances_of_other_pairs_Å": {"Be–Be": 3.3}, "lowest_mixture_of_other_formulas": [{"formula": "Be", "share_of_atoms": 0.5}, {"formula": "Te", "share_of_atoms": 0.5}], "energy_above_that_mixture_meV_per_atom": -395}, "measured": ["Measured on BeTe (zincblende, F-43m): band gap 2.7 eV.", "Measured on BeTe (F-43m): band gap 2.8 eV (indirect).", "Measured on BeTe (zinc blende, F-43m): band gap 2.8 eV (300 K, indirect, optical reflection).", "Measured on BeTe (F-43m): cohesive energy 661 kJ/mol, or 3.43 eV per atom (heats of formation).", "Measured on BeTe (F-43m): cohesive energy 3.43 eV per atom (heats of formation).", "Measured on BeTe (F-43m): cohesive energy 661 kJ/mol (heats of formation).", "Measured on BeTe (zincblende, F-43m): density 5.09 g/cm³ (calculated (X-ray) density).", "Measured on BeTe (zincblende, F-43m): density 5.09 g/cm³ (calculated density).", "Measured on BeTe (F-43m): smallest direct gap 4.2 eV."], "structure": {"cell": {"a": 6.883, "c": 4.013}, "sites": [["Be", "4f", 0.1694, 0.1694, 0], ["Te", "4g", 0.1902, 0.8098, 0]], "relaxed_in": "r²SCAN", "before_relaxation": {"source": "a calculated one from the Alexandria database", "space_group": "P4_2/mnm", "cell": {"a": 6.904, "c": 4.018}, "sites": [["Be", "4f", 0.1699, 0.1699, 0], ["Te", "4g", 0.1891, 0.8109, 0]]}}, "notes_on_the_results": {"notes": ["Through its 4 Te, Be shares an edge with 1 Be, and corners with 10 Be (Be–Te–Be 111 to 115°).", "The crystal lies 70 meV per atom above another structure of this formula, one from the Materials Project in space group F-43m. That structure has a formation energy of −0.465 eV per atom and 22.7 Å³ per atom, and is listed with 2 atoms in its primitive cell. On its own mesh of k-points, that structure's gap is 2.4 eV in r²SCAN. The Materials Project or the COD lists a sample in that space group.", "No moments survive from a start with parallel spins.", "The band gap is indirect, from a point near k = (0.06, 0.06, 0) to a point near k = (0, 0, 0.3). The least direct gap lies at Γ. Here k is in the reciprocal axes of the conventional cell."]}, "run_times": {"relaxation_and_ground_state": ["The learned potential PET-MAD, first guess at the structure, which DFT may not use (8 atoms): 15 s on 4 vCPUs (Intel Xeon).", "Our DFT code, r²SCAN single point, 3 runs (8 atoms): from 6 s (45 k-points) to 10 s (48 k-points, spin-polarised) on 4 vCPUs (AMD EPYC), summing to 25 s.", "Our DFT code, r²SCAN relaxation (8 atoms, 48 k-points, 4 steps): 9 s on 4 vCPUs (AMD EPYC).", "Our DFT code, r²SCAN single point with band energies, 3 runs (8 atoms, 48 k-points): from 5 s (bands at 6 k-points) to 12 s (bands at 54 k-points) on 4 vCPUs (AMD EPYC), summing to 24 s.", "Our DFT code, r²SCAN+SOC single point with band energies (8 atoms, 45 k-points, bands at 12 k-points): 13 s on 4 vCPUs (AMD EPYC).", "Our DFT code, r²SCAN+SOC single point with band energies (8 atoms, 45 k-points, with a search for the band edges over many further k-points): 6 s on 16 vCPUs (AMD EPYC).", "Together these used 7.3 vCPU-minutes."]}}